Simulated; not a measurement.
{"formula": "Li2ScPuO6", "space_group": "R3", "property": "magnetic ground state among collinear orders", "method": {"name": "r²SCAN+U (U = 1 eV on Pu)", "program": "dft", "known_error": "Our tests don't give its error for the magnetic order of a compound of Np or Pu, and it can choose the wrong order, or give one to a crystal that really has none."}, "notes": ["The moments are spins alone, and a site's is that within a sphere whose radius is about 0.4 of its atom's shortest bond.", "A label such as O1 counts that element's sites, in the structure's order.", "The values with spin–orbit coupling rest on a further run, with no atom moved and the spins started along c. All the others leave it out. A small change in an actinide's spin doesn't show that the coupling matters little.", "The moments on plutonium are the spins alone, without the orbital moment, which opposes the spin and is usually as large or larger. The real moments on plutonium, and their order, may be quite different, or they may vanish.", "With spin–orbit coupling a gap in r²SCAN+U is usually too narrow, so it needn't be nearer the real one than the gap without."], "caution": "Some of these results are doubtful; see the notes after them.", "structure": {"cell": {"a": 5.24, "c": 14.163}, "sites": [["Li", "3a", 0, 0, 0], ["Li", "3a", 0, 0, 0.4874], ["Sc", "3a", 0, 0, 0.21], ["Pu", "3a", 0, 0, 0.7059], ["O", "9b", 0.0333, 0.3362, 0.7823], ["O", "9b", 0.0379, 0.6828, 0.2873]], "relaxed_in": "r²SCAN+U (U = 1 eV on Pu)", "starting_structure": "a calculated one from the Alexandria database"}, "values": {"magnetic_order": "antiferromagnetic", "kind_of_order_is_decided_in_this_method": false, "net_moment_μB_per_formula_unit": 0.0, "site_moments_μB": {"Pu": [1.25, -1.25], "O1": [0.07, -0.07], "O2": [0.07, -0.07]}, "with_spin_orbit": {"sizes_of_spin_moments_μB": {"Pu": 1.14}}, "without_it_on_the_same_k_points": {"sizes_of_spin_moments_μB": {"Pu": 1.25}}, "list_of_orders": [{"order": "the ground state's order (spins opposed in none of the Pu–Pu pairs at 5.24 Å and all at 5.61 Å)", "energy_meV_per_magnetic_atom": -0.4}, {"order": "spins opposed in 2/3 of the Pu–Pu pairs at 5.24 Å and 1/3 at 5.61 Å", "energy_meV_per_magnetic_atom": -0.2}, {"order": "parallel spins", "energy_meV_per_magnetic_atom": 0}, {"order": "spins opposed in 2/3 of the Pu–Pu pairs at 5.24 Å and 2/3 at 5.61 Å", "energy_meV_per_magnetic_atom": 1.0}]}, "ground_state": {"method": "r²SCAN+U", "program": "dft", "energy_above_hull_meV_per_atom": 68}, "notes_on_the_results": {"notes": ["By their coarse meshes of k-points, the list's energies can be several meV off.", "The magnetic order is undecided, since the lowest states are too close to rank with confidence. One of them has a net moment of 1.0 μB per formula unit, and the values are for another. Spins are parallel out to 5.24 Å, and opposed in all of the Pu–Pu pairs at 5.61 Å and in all at 7.67 Å. The spins form alternating (001) layers, 4.7 Å apart.", "This is the lowest state found from five collinear starts. The list's distances and energies, per Pu, are from rougher runs with fewer k-points, on the structure relaxed from parallel spins. With the full k-points, and relaxed only where that promised a gain, this state lies 0.5 meV per Pu below parallel spins. Relaxing this order promised next to no gain, so its structure is the one to which the parallel start relaxed. The gap depends on the order: in r²SCAN+U and on the same k-points, another state, with a net moment of 1.0 μB per formula unit, has a gap that is 0.07 eV narrower. The list leaves out the state without moments, which lies at +950.", "The electrons with a U may settle in several states, and this is the lowest that a search found in this cell."]}}